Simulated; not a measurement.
{"formula": "Ca2MnIrO6", "space_group": "C2/m", "property": "magnetic ground state among collinear orders", "method": {"name": "r²SCAN+U (U = 1.7 eV on Mn)", "program": "dft", "known_error": "On oxides and halides with a U in our tests, it told rightly whether a magnet has a net moment or is an antiferromagnet in 158 of 184, missed measured ordered moments by 0.3 μB on average, and gave an order to 10 of 11 that really have none. Its competing phases and elements may have used any of our builds. Put on one zero, their energies agreed within 0.13 meV per atom in nine of ten, but about one magnetic run in fifty ended in another state."}, "notes": ["The moments are spins alone, and a site's is that within a sphere whose radius is about 0.4 of its atom's shortest bond. That holds only a third to three quarters of a 4d or 5d ion's spin.", "A label such as O2 counts that element's sites, in the structure's order.", "The values with spin–orbit coupling rest on a further run, with no atom moved and the spins started along c. All the others leave it out.", "The polarisation is averaged over about 0.1 eV.", "The magnetic orders were compared without spin–orbit coupling, which is strong on Ir, and can change which is lowest."], "caution": "Some of these results are doubtful; see the notes after them.", "values": {"magnetic_order": "ferrimagnetic", "kind_of_order_is_decided_in_this_method": true, "net_moment_μB_per_formula_unit": 2.0, "magnetisation_T": 0.21, "site_moments_μB": {"Mn": 3.03, "Ir": -0.59, "O2": -0.12, "O1": -0.04}, "spin_polarisation_at_fermi_level_percent": 100, "whole_band_gap_of_the_insulating_spin_eV": 1.53, "with_spin_orbit": {"sizes_of_spin_moments_μB": {"Mn": 3.01, "Ir": 0.52}, "net_spin_moment_μB_per_formula_unit": 2.15}, "without_it_on_the_same_k_points": {"sizes_of_spin_moments_μB": {"Mn": 3.03, "Ir": 0.59}, "net_spin_moment_μB_per_formula_unit": 2.0}, "list_of_orders": [{"order": "the ground state's order (spins opposed in all of the Ir–Mn pairs at 3.82 Å and none of the Mn–Mn pairs at 5.39 Å)", "energy_meV_per_magnetic_atom": -64}, {"order": "spins opposed in 2/3 of the Ir–Mn pairs at 3.82 Å and all of the Mn–Mn pairs at 5.39 Å", "energy_meV_per_magnetic_atom": -51}, {"order": "parallel spins (0.3 μB on Ir)", "energy_meV_per_magnetic_atom": 0}]}, "structure": {"cell": {"a": 9.348, "b": 5.366, "c": 5.451, "beta": 125.35}, "sites": [["Ca", "4i", 0.2499, 0, 0.7374], ["Mn", "2a", 0, 0, 0], ["Ir", "2d", 0, 0.5, 0.5], ["O", "4i", 0.2436, 0, 0.1466], ["O", "8j", 0.0555, 0.2479, 0.3063]], "relaxed_in": "r²SCAN+U (U = 1.7 eV on Mn)", "starting_structure": "a calculated one from the Alexandria database"}, "ground_state": {"method": "r²SCAN+U", "program": "dft", "energy_above_hull_meV_per_atom": 56}, "notes_on_the_results": {"notes": ["By their coarse meshes of k-points, the list's energies can be several meV off.", "The crystal's relaxation began in space group P-1 with 10 atoms in the primitive cell, and ended within 0.03 Å of the higher symmetry of space group C2/m.", "Another structure of this formula, one from the Materials Project in space group P2_1/c, lies 27 meV per atom below the crystal.", "Spins are opposed in all of the Ir–Mn pairs at 3.82 Å and in none of the Ir–Ir pairs at 5.37 Å. The pairs that O bridges at over 140° are Ir–O–Mn at 3.82 Å (149 to 155°), all opposed.", "This is the lowest state found from 18 collinear starts. The list's distances and energies, per Mn or Ir atom, are from rougher runs with fewer k-points, on one structure close to the final one. With the two compared states relaxed and with the full k-points, this state lies 103 meV per Mn or Ir atom below parallel spins. The list leaves out further states, from +4.1 up.", "The electrons with a U may settle in several states, and this is the lowest that a search found in this cell.", "It is a half-metal, with its gap in the minority spin.", "The crystal comes out as a metal with its U, which suits insulators: a U favours moments, and an order of charges or orbitals that would open a gap can be missed."]}}